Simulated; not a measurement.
{"material": "amorphous Ge₃₃As₂₇Te₂₂Se₁₈", "family": "selector and phase-change alloys", "design": {"base": "Ge", "second": "Se", "second_percent": 18, "third": "Te", "third_percent": 22, "fourth": "As", "fourth_percent": 27}, "nominal_atomic_percent": {"As": 27.0, "Ge": 33.0, "Se": 18.0, "Te": 22.0}, "method": "One cell of this glass, which learned potentials quenched from the melt and DFT then relaxed. One cell's values scatter about the glass's. The melts were cooled under a load, which was chosen to bring six trial glasses near their measured densities. So fast a quench leaves more disorder than a real glass has, and the composition may really crystallise or unmix. VASP then calculated the cells in r²SCAN+rVV10 at one k-point, without spin. A cell counts as relaxed if no force is over 0.15 eV/Å. A learned potential proposes how the ions follow a strain or a field, and directions in which it slides are pinned. That can leave one cell's modulus a fifth too high. The moduli are Voigt's averages, an upper bound. Neighbours are counted within 0.4 Å of the sum of their covalent radii but not across four-membered rings, and their means are over the atoms. The mean bond length averages each kind of bond's median. The formation energy is from the elements' crystals and molecules, whose runs had their own cutoff and k-meshes, with no correction. The electrons' responses are plain r²SCAN's. The spectrum is of independent electrons on a finer mesh, with the empty bands raised by HSE06's shift. Tauc's line is fitted where α is 100,000 to 400,000 per cm. The index is at 1550 nm, from that spectrum alone. The index leaves out the defects' absorption, below the Tauc gap or under 0.25 eV in r²SCAN. A nearly gapless cell's index can be a fifth from the others'.", "check_against_measurements": {"summary": "Against measurements on chalcogenide films and glasses, this method's mean error, and its root-mean-square error in a change, were: density 3% low and 4% (32 cases, and 1 with no value); Young's modulus 14% low and 20% (32 cases); index 7% high and 11% (18 cases); dielectric constant κ 4% high and 24% (8 cases, and 2 with no value); Tauc gap 22% low and 29% (27 cases). Over amorphous materials of all sorts, they were 1% high and 2% for 50 bond lengths, and 1% high and 13% for 53 coordination numbers. Between like materials the Tauc gap did no better than predicting no change. There were too few cases to judge dielectric constant κ. No formation energy or thermal conductivity was compared.", "properties": {"density": {"bar": "met", "least_change_taken_as_resolved": "10%"}, "Young's modulus": {"bar": "missed, with an error in a change of 20%, against a bar of 13% and 44% for predicting no change", "least_change_taken_as_resolved": "22%"}, "refractive index": {"bar": "missed, with an error in a change of 11%, against a bar of 3.5% and 22% for predicting no change", "least_change_taken_as_resolved": "13%"}, "mean bond length": {"bar": "missed, with an error in a change of 2.7% among films, against a bar of 2% and 22% for predicting no change", "least_change_taken_as_resolved": "4%"}, "mean coordination number": {"bar": "missed, with an error in a change of 13% (15% among films), against a bar of 10% and 69% for predicting no change", "least_change_taken_as_resolved": "17%"}}, "failed": {"Tauc gap, between like materials": "an error in a change of 29%, against a bar of 9% and 24% for predicting no change"}}, "doubts": ["Its gap in r²SCAN is under 0.25 eV on the spectrum's finer mesh, and defect levels often inflate such a cell's ε∞, which here is 12.9."], "atoms_in_the_cell": {"As": 26, "Ge": 32, "Se": 17, "Te": 21}, "density_g_per_cm3": 4.983, "youngs_modulus_gpa": 26.822, "mean_coordination": 2.938, "mean_bond_length_angstrom": 2.546, "formation_energy_ev_per_atom": 0.015, "static_dielectric_constant": 19.996, "refractive_index": 3.953, "tauc_gap_ev": 0.776, "bulk_modulus_gpa": 20.456, "shear_modulus_gpa": 10.465, "electronic_dielectric_constant": 12.865, "hse06_gap_between_levels_at_gamma_ev": 0.53, "failures": [], "structure_from_the_learned_potential": {"cubic_cell_side_angstrom": 14.037, "positions_angstrom": {"As": [[7.356, 2.921, 12.503], [6.893, 8.891, 3.174], [7.72, 7.492, 6.408], [7.583, 9.402, 0.866], [9.997, 9.03, 1.474], [7.809, 1.833, 7.297], [11.457, 8.965, 5.065], [4.486, 3.403, 1.211], [10.889, 8.043, 8.349], [13.293, 2.491, 2.592], [7.883, 10.898, 4.268], [6.067, 0.038, 4.116], [0.237, 9.767, 3.257], [1.934, 8.631, 12.098], [0.186, 12.069, 6.013], [6.492, 12.787, 11.136], [6.324, 3.317, 6.048], [10.682, 10.141, 7.056], [4.655, 1.599, 5.451], [13.58, 8.553, 1.18], [11.999, 11.533, 10.536], [7.969, 13.005, 13.121], [8.762, 7.266, 2.756], [3.741, 8.53, 1.502], [8.491, 7.527, 8.748], [6.567, 11.63, 0.642]], "Ge": [[6.136, 6.961, 13.702], [3.841, 7.363, 11.249], [12.304, 0.095, 13.915], [4.959, 1.563, 9.704], [3.258, 12.362, 13.2], [10.861, 3.068, 2.056], [3.771, 6.727, 3.204], [2.588, 10.317, 2.724], [1.996, 5.029, 2.835], [10.779, 1.342, 11.225], [13.675, 4.725, 3.467], [8.102, 11.332, 10.037], [0.349, 7.411, 10.69], [9.305, 3.869, 13.853], [0.303, 2.701, 6.998], [5.336, 11.124, 12.56], [11.404, 12.622, 3.064], [2.02, 0.755, 7.691], [8.294, 9.871, 6.463], [2.797, 4.416, 8.782], [9.566, 3.584, 7.54], [0.053, 11.106, 13.955], [2.544, 9.377, 8.514], [2.741, 8.786, 5.987], [1.732, 7.669, 0.314], [9.704, 7.205, 5.024], [10.446, 4.883, 5.558], [11.094, 9.213, 10.483], [6.596, 0.913, 13.712], [11.666, 4.832, 10.301], [10.175, 10.399, 3.492], [13.772, 1.506, 4.791]], "Se": [[13.518, 12.843, 1.825], [2.215, 4.143, 6.415], [0.153, 8.585, 8.656], [5.65, 8.954, 11.566], [8.375, 1.69, 10.75], [10.11, 12.621, 9.562], [9.467, 3.419, 3.995], [3.573, 10.748, 4.844], [2.47, 1.967, 9.825], [11.34, 3.511, 12.448], [1.078, 12.554, 12.239], [3.005, 2.862, 3.007], [3.703, 7.167, 8.901], [6.859, 10.922, 8.045], [4.895, 5.418, 12.022], [0.934, 7.927, 4.596], [4.388, 7.087, 5.443]], "Te": [[8.365, 0.079, 5.363], [4.642, 13.934, 7.476], [5.555, 4.025, 8.468], [1.696, 13.758, 4.668], [12.211, 6.304, 2.039], [11.529, 11.589, 13.169], [11.963, 13.608, 5.5], [3.092, 12.656, 1.72], [8.802, 5.035, 9.605], [6.63, 1.86, 2.162], [0.61, 4.858, 10.462], [4.071, 0.819, 12.96], [11.575, 2.344, 8.724], [10.1, 0.413, 1.588], [1.786, 5.059, 0.26], [0.687, 12.639, 8.481], [5.885, 5.402, 2.285], [8.809, 9.425, 11.648], [12.148, 7.462, 12.063], [8.776, 6.346, 13.157], [13.009, 5.062, 6.009]]}}, "structure_relaxed_by_dft": {"cubic_cell_side_angstrom": 14.034, "positions_angstrom": {"As": [[7.222, 2.933, 12.34], [6.946, 8.822, 3.127], [7.774, 7.457, 6.385], [7.534, 9.388, 0.794], [9.969, 8.988, 1.374], [7.874, 1.711, 7.329], [11.471, 8.909, 5.025], [4.529, 3.422, 1.24], [10.928, 8.022, 8.337], [13.516, 2.485, 2.541], [7.951, 10.833, 4.199], [5.979, 14.009, 4.129], [0.189, 9.747, 3.384], [1.93, 8.664, 12.144], [0.251, 12.071, 5.848], [6.403, 12.801, 11.074], [6.446, 3.233, 6.097], [10.719, 10.109, 7.003], [4.68, 1.563, 5.567], [13.589, 8.592, 1.257], [12.018, 11.609, 10.449], [7.834, 13.057, 13.089], [8.799, 7.2, 2.667], [3.694, 8.602, 1.532], [8.523, 7.5, 8.734], [6.491, 11.641, 0.669]], "Ge": [[5.997, 7.013, 13.666], [3.825, 7.4, 11.23], [12.242, 0.302, 13.51], [4.902, 1.602, 9.771], [3.2, 12.392, 13.154], [11.049, 3.049, 2.022], [3.797, 6.785, 3.208], [2.531, 10.334, 2.82], [2.033, 5.082, 2.931], [10.808, 1.551, 11.573], [13.7, 4.734, 3.476], [8.094, 11.413, 9.962], [0.32, 7.374, 10.829], [8.962, 3.974, 13.972], [0.231, 2.672, 6.986], [5.275, 11.14, 12.536], [11.465, 12.554, 2.85], [2.023, 0.759, 7.678], [8.33, 9.851, 6.425], [2.679, 4.352, 8.772], [9.671, 3.473, 7.673], [13.973, 11.083, 13.939], [2.539, 9.359, 8.556], [2.787, 8.754, 6.045], [1.731, 7.678, 0.346], [9.747, 7.083, 4.971], [10.493, 4.736, 5.598], [11.1, 9.275, 10.439], [6.463, 0.989, 13.674], [11.724, 4.911, 10.349], [10.228, 10.36, 3.398], [13.848, 1.529, 4.737]], "Se": [[13.658, 12.629, 1.896], [2.193, 4.03, 6.333], [0.167, 8.441, 8.716], [5.57, 9.086, 11.375], [8.471, 1.555, 10.867], [10.103, 12.716, 9.515], [9.796, 3.017, 4.137], [3.538, 10.77, 4.94], [2.379, 1.935, 9.861], [11.152, 3.769, 12.596], [1.035, 12.513, 12.192], [3.158, 2.957, 3.155], [3.754, 7.22, 8.886], [6.869, 10.939, 7.975], [4.802, 5.413, 12.001], [0.967, 7.878, 4.699], [4.479, 7.095, 5.441]], "Te": [[8.284, 13.967, 5.31], [4.673, 13.875, 7.569], [5.459, 3.987, 8.408], [1.83, 13.83, 4.658], [12.226, 6.3, 2.006], [11.479, 11.729, 13.062], [12.02, 13.597, 5.285], [3.034, 12.641, 1.695], [8.757, 5.045, 9.616], [6.633, 1.866, 2.186], [0.544, 4.804, 10.803], [3.916, 0.905, 13.006], [11.742, 2.269, 9.071], [10.209, 0.456, 1.387], [1.809, 5.061, 0.328], [0.607, 12.604, 8.346], [5.923, 5.488, 2.208], [8.812, 9.543, 11.569], [12.104, 7.578, 12.148], [8.513, 6.386, 12.958], [13.065, 5.047, 6.042]]}}, "run_times": ["melt and quench on a learned NEP in LAMMPS, and an anneal on PET-MAD-S 1.6, 6 runs (96 to 101 atoms): 998 to 1,071 s each on 4 vCPUs (AMD EPYC).", "r²SCAN+rVV10 relaxation in VASP, 6 runs (96 to 101 atoms): 280 to 1,519 s each on 16 vCPUs (AMD EPYC, Intel Xeon).", "r²SCAN response to a field in VASP, 3 runs (96 to 101 atoms): 1,655 to 2,919 s each on 16 vCPUs (AMD EPYC, Intel Xeon).", "r²SCAN+rVV10 force constants in VASP, 2 runs (96 to 101 atoms): 403 to 632 s each on 16 vCPUs (Intel Xeon).", "r²SCAN+rVV10 elastic constants in VASP, 6 runs (96 to 101 atoms): 603 to 1,256 s each on 16 vCPUs (AMD EPYC, Intel Xeon).", "HSE06 levels in VASP, 4 runs (96 to 101 atoms): 140 to 245 s each on 16 vCPUs (AMD EPYC, Intel Xeon).", "r²SCAN optical spectrum in VASP, 4 runs (96 to 101 atoms): 354 to 588 s each on 16 vCPUs (AMD EPYC, Intel Xeon).", "r²SCAN+rVV10 force constants in VASP, with no result: 306 s on 16 vCPUs (AMD EPYC).", "r²SCAN response to a field in VASP, with no result: 88 s on 16 vCPUs (AMD EPYC)."]}